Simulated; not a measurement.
{"formula": "Cu2CdSiS4", "space_group": "Pmn2_1", "property": "an insulator's quasiparticle gap, as photoemission measures it", "method": {"name": "G₀W₀, starting from the crystal as relaxed in r²SCAN", "program": "dft", "settings": {"start": "HSE06"}, "as_run": ["G₀W₀ from HSE06, by the DFT code, on the structure that r²SCAN relaxed in the DFT code, with the screening's full dependence on frequency and without spin–orbit coupling or phonons."], "by_quantity": ["band gap, least direct gap: G₀W₀ from HSE06"], "in_general": "One step of many-body perturbation theory corrects a starting functional's band edges for screened exchange and correlation. Excitons, phonons and spin–orbit coupling, which usually lower absorption edges, are left out. Started from r²SCAN it averaged 0.1 eV above 24 simple solids' measured gaps, and started from HSE06 0.3, scattering by 0.2. Those tests extrapolated the basis, where this calculation takes the DFT code's correction for it, and their errors needn't hold where compact d or f levels form a band edge. The DFT code calculates the quasiparticle levels. Our own scripts extrapolate them in k-points, apply the DFT code's correction for the incomplete basis, interpolate the corrections onto the crystal's denser bands, and for heavy atoms may estimate spin–orbit coupling from its effect in r²SCAN."}, "notes": ["G₀W₀ from HSE06, by the DFT code, on the structure that r²SCAN relaxed in the DFT code, with the screening's full dependence on frequency and without spin–orbit coupling or phonons."], "caution": "Some of these results are doubtful; see the notes after them.", "structure": {"cell": {"a": 7.611, "b": 6.44, "c": 6.239}, "sites": [["Cu", "4b", 0.2484, 0.1752, 0], ["Cd", "2a", 0, 0.3468, 0.4969], ["Si", "2a", 0, 0.6809, 0.9934], ["S", "2a", 0, 0.359, 0.9042], ["S", "2a", 0, 0.7086, 0.3361], ["S", "4b", 0.2238, 0.8405, 0.8653]], "relaxed_in": "r²SCAN", "starting_structure": "a calculated one from the Materials Project"}, "values": {"band_gap_by_G₀W₀_from_HSE06_in_eV": 2.71, "least_direct_gap_by_G₀W₀_from_HSE06_in_eV": 2.71, "excess_of_the_least_direct_gap_over_the_band_gap_by_G₀W₀_from_HSE06_in_eV": 0}, "notes_on_the_results": {"notes": ["Band gap by G₀W₀: 2.71 eV, direct, at Γ.", "In HSE06, G₀W₀'s two edge states lie 2.34 eV apart. With bare exact exchange in place of HSE06's exchange and correlation they would lie 10.2 eV apart, so screening takes back 7.5 eV. The quasiparticles' weights Z are 0.76 at the top and 0.82 at the bottom.", "Convergence: 32 k-points, with the screening and the empty bands cut off at 100 eV, give an unconverged 2.23 eV between the final edge states. Extrapolating the mesh, from 16 and 32 points, changes that by 0.00 eV. The DFT code's own correction for the incomplete basis, taken from two further runs on that finer mesh, one without it and one with it and with the program's own choice of bands and screening cutoff, changes those states' separation by +0.48 eV. The numerical error is about ±0.25 eV, mostly from the basis. That error's share from the basis isn't measured for this crystal, but is taken as 40% of the correction, and at least 0.25 eV.", "The compact d levels of Cu converge very slowly with the basis in GW, so where they form a band edge, the gap rests on the DFT code's correction for that basis, and may be off by a few tenths of an eV. Spin–orbit coupling changes r²SCAN's gap by under 0.02 eV."], "on_the_method": {"caveats": ["The compact d levels of Cu converge very slowly with the basis in GW, so where they form a band edge, the gap rests on the DFT code's correction for that basis, and may be off by a few tenths of an eV.", "The numerical error is about ±0.25 eV, mostly from the basis. That error's share from the basis isn't measured for this crystal, but is taken as 40% of the correction, and at least 0.25 eV."], "uncertainty_of_the_calculation": {"band gap": "0.25 eV"}}}, "run_times": {"this_calculation": ["G₀W₀@HSE06 quasiparticle energies with their ground state, 2 runs (16 atoms, 780 bands, 100 eV screening cutoff): 67 s (16 k-points) and 2.2 min (32 k-points) on 16 vCPUs.", "G₀W₀@HSE06 quasiparticle energies without the basis correction, with their ground state (16 atoms, 32 k-points, 780 bands, 100 eV screening cutoff): 4.5 min on 16 vCPUs (Intel Xeon).", "G₀W₀@HSE06 quasiparticle energies with the basis correction, with their ground state (16 atoms, 32 k-points, 483 bands, 100 eV screening cutoff): 4.3 min on 16 vCPUs (Intel Xeon).", "r²SCAN single point with band energies (16 atoms, 36 k-points, bands at 7 k-points): 15 s on 4 vCPUs (AMD EPYC).", "r²SCAN+SOC single point with band energies (16 atoms, 36 k-points, with a search for the band edges over many further k-points): 29 s on 16 vCPUs (AMD EPYC).", "Together these used 3.4 vCPU-hours."]}}